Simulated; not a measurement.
{"subject": "A step of wet etching: the Si–Si bond of SiH(SiH₃)₂–SiH₃, attacked in water by HO₂⁻, as an oxidant, with 3 further water molecules", "context": "The cluster is a free molecule that stands for one site of silicon, with no lattice to hold it. The etchant is met in the SC-1 clean. Clusters and etchants are crossed systematically, so this needn't be a workable etch, and one step's rate isn't a film's etch rate.", "cluster_smiles": "[SiH3][SiH:1]([SiH3])[SiH3:2]", "etchant_smiles": "[O-:3][OH:4]", "numbered_atoms": "1 is the centre, 2 leaves it, and 3 or an atom like it attacks, and parts from 4. Protons on N, O, S and halogens are free to move, so the names are of the starting forms.", "total_charge": -1, "method": {"search": "A learned potential (OrbMol-v2), with a correction for the solvent that we fitted to DFT, searched at random for the complexes, intermediates and saddles, with protons passing directly or by way of the other molecules. It kept only paths on which the named etchant breaks the named bond, though a water may bind the centre too, and which leave the cluster's other bonds whole. So an attack by another of the molecules, on another bond or on a capping group may be faster. Most of that search ran on a quicker network that we taught to copy the potential, which then refined the lowest. All structures are closed shells, so no path by way of radicals, or of the solid's own electrons and holes, was searched.", "structures_and_vibrations": "B3LYP-D4 in PySCF, in a C-PCM continuum of water with SMD's radii (but at least 2 Å for metals), then converged the lowest candidates, followed each saddle downhill to both its ends by relaxations in short steps, and gave the vibrations, by differences of its forces. Its basis is def2-SVP on H to F, and def2-TZVP on heavier atoms without the main groups' f functions, with diffuse functions on N, chalcogens and halogens. Every structure, vibration and energy here is from DFT or beyond. ", "energies": "Final energies are single points by PySCF, in the def2-TZVPD basis with density fitting, in SMD's continuum of water at 25 °C, with SMD18's radii for Br and I and at least 2 Å for each metal. Elements past Kr have def2's scalar-relativistic core potentials, and there is no other relativity, no spin–orbit coupling and no counterpoise correction. The second continuum is C-PCM, with 1.2 times the van der Waals radii (1.32 Å for H, and at least 2.4 Å for metals) and no surface tensions. The values in a vacuum are on the same structures. There most ions with two or more negative charges don't bind their last electrons, which only the basis holds in. CCSD(T) is a composite estimate of its basis limit in a vacuum, with ωB97M-V's solvation energy added: Hartree–Fock in quadruple zeta, MP2's correlation extrapolated from triple and quadruple zeta (both by PySCF), and Psi4's DLPNO-CCSD(T) less its local MP2 in triple zeta, with its normal cut-offs, but for a tight one on pairs and looser ones on triples. The bases are jun-cc-pV(n+d)Z for H, B to F and Al to Cl, cc-pwCVnZ for the d block, and aug-cc-pwCVnZ less its highest diffuse shell for the heavier p block, with core potentials from Cu on. The d block's outer cores and the heavier p block's d shells are correlated, and other cores are frozen. On 14 small reactions of ours, the local approximation was 0.014 eV (0.6% of their mean size) from canonical CCSD(T) on average, and at most 0.04 eV (3%), and bound every complex a little too weakly.", "charges_and_bond_orders": "Charges, Wiberg's bond orders (both in intrinsic atomic orbitals) and frontier levels are ωB97M-V's in SMD. Atoms are numbered by their lines in that point's own structure, and angles are in degrees.", "free_energies": "A free energy adds to each method's energy the zero-point and thermal terms of a rigid rotor and harmonic oscillator, with Grimme's free-rotor entropy for soft modes, at 1 mol/L. Each state is the lowest arrangement that was found for it, with no symmetry number or entropy of conformers, so values are for one bond. Changes of conformer and of hydrogen bonds, the moves of protons away from an intermediate's centre or within the reactants' and products' complexes, and a metal's uptake of water are all taken to be fast.", "barriers_and_rates": "The barrier is the largest rise in free energy along the path, from the separate reactants, their complex, or any intermediate that is reached before that rise's top. B3LYP-D4, with estimated thermal terms, judges which minima off the path are so reached. But where such a minimum seemed deep enough to raise the barrier, and its way in lay within about 30 kJ/mol of that top, ωB97M-V at 25 °C settles it for all methods. Every method's barrier is along the path that is lowest by ωB97M-V, which needn't be its own lowest. Rates are Eyring's, with no tunnelling or recrossing. The continuum is that of pure water at 25 °C at every temperature, which is a rough stand-in for a hot or concentrated bath, and its own entropy is counted in the energy. Bringing molecules together costs a gas's entropy here, so a barrier from the separate reactants probably grows too fast with temperature, by roughly 15 kJ/mol in 100 K, and these rates give no reliable activation energy."}, "known_errors": "These calculations missed their check against measurements, in every method. On 31 measured rates of molecules in water, ωB97M-V's barriers are 13 kJ/mol (17%) off on average, which is over a hundredfold in rate. It orders 49 of 53 clearly different pairs of molecules' rates rightly, but its differences are about as far off as the measured ones are large. Against 19 etch rates of Si, Ge and their compounds, each taken as one site's barrier, it's 27 kJ/mol (30%) off, and orders only 16 of 21 clear pairs rightly, so it doesn't predict selectivities. Its 22 activation energies are 30 kJ/mol (51%) too low on average. No molecule tested an oxidation, fluoride's attack on Si, or any bond of Si or Ge but Si–O, and nothing tested HfO₂, ZrO₂, a low-k film or any III–V compound but AlN. For Si–Si and Si–H bonds, ωB97M-V's barriers are 4 kJ/mol (5%) off on average against five etch rates of silicon, in baths with no oxidant. In our oxidations by peroxides, ωB97M-V is on average 14 kJ/mol (about 12% of the barrier) above CCSD(T) at 100 highest saddles whose O–O is over 1.7 Å, by up to 49, but on average level with it at 292 shorter ones. So a barrier with a long O–O is probably too high, and its choice between two mechanisms with unlike O–O lengths is unreliable. The products' complex is the lowest oxidised form that was found, which may lie further steps beyond the last saddle. In our own tests, three new searches in place of the one, with an earlier and less thorough way of following them up, moved 102 barriers by 4 kJ/mol (6%) on average, 13 of them by over 10, and by at most 26. Converging and vibrating the structures again in a triple-zeta basis on every atom moved 21 smaller cases' barriers by 1.2 kJ/mol (1.4%) on average, and by at most 4. The forces leave out the grid's response. Adding it, on a finer grid, moved 34 structures' free energies by 0.3 kJ/mol on average (0.4% of a typical barrier), and by at most 3.", "separate_reactants": {"about": "The zero of every level is the cluster alone at 1 mol/L, and the etchant together with its waters at 1 mol/L, each in the continuum. The etchant's waters are arranged as in a further search, for forms with fewer hydrogen bonds, whose softer vibrations lower the free energy. ", "cluster": {"centre": "Si2", "centre's_charge": -0.0, "centre's_neighbours": [{"atoms": "Si2–Si4", "group": "SiH₃, which leaves", "length_ang": 2.346, "bond_order": 1.0, "charge": 0.41}, {"atoms": "Si2–Si1", "group": "SiH₃", "length_ang": 2.346, "bond_order": 1.0, "charge": 0.41, "angle_from_the_leaving_atom": 110}, {"atoms": "Si2–Si3", "group": "SiH₃", "length_ang": 2.346, "bond_order": 1.0, "charge": 0.41, "angle_from_the_leaving_atom": 110}, {"atoms": "Si2–H8", "group": "H", "length_ang": 1.491, "bond_order": 0.96, "charge": -0.09, "angle_from_the_leaving_atom": 109}], "highest_filled_eV": -9.767, "lowest_empty_eV": 1.078}, "etchant_with_its_waters": {"molecules": "HO₂⁻ + 3 H₂O", "highest_filled_eV": -8.871, "imaginary_modes_counted_as_real_per_cm": ["54i"]}}, "mechanism": "oxidation in several steps", "lowest_path_found": [{"point": "the reactants' complex", "molecules": "Si₄H₁₀ + HO₂⁻ + 3 H₂O", "free_energy_at_25_C_kJ_per_mol": {"ωB97M-V": 35.9, "PBE0-D3(BJ)": 41.7, "r²SCAN-D4": 36.1, "LC-ωPBE-D3(BJ)": 42.6, "CCSD(T)": 42.7, "ωB97M-V in C-PCM": 35.9}, "energy_without_thermal_terms_by_ωB97M-V_kJ_per_mol": -34.3, "centre": "Si2", "centre's_charge": 0.02, "centre's_neighbours": [{"atoms": "Si2–Si4", "group": "SiH₃, which leaves", "length_ang": 2.348, "bond_order": 1.0, "charge": 0.41}, {"atoms": "Si2–Si1", "group": "SiH₃", "length_ang": 2.338, "bond_order": 1.0, "charge": 0.43, "angle_from_the_leaving_atom": 111}, {"atoms": "Si2–Si3", "group": "SiH₃", "length_ang": 2.34, "bond_order": 1.0, "charge": 0.42, "angle_from_the_leaving_atom": 111}, {"atoms": "Si2–H13", "group": "H", "length_ang": 1.498, "bond_order": 0.94, "charge": -0.12, "angle_from_the_leaving_atom": 106}]}, {"point": "saddle 1", "what": "Between the two ends of its descents, Si4–O5 forms.", "unstable_mode_per_cm": "62i", "that_mode_mostly_changes": ["Si4–O5"], "free_energy_at_25_C_kJ_per_mol": {"ωB97M-V": 43.9, "PBE0-D3(BJ)": 47.4, "r²SCAN-D4": 42.6, "LC-ωPBE-D3(BJ)": 50.5, "CCSD(T)": 50.0, "ωB97M-V in C-PCM": 40.1}, "energy_without_thermal_terms_by_ωB97M-V_kJ_per_mol": -26.9, "centre": "Si2", "centre's_charge": 0.0, "centre's_neighbours": [{"atoms": "Si2–Si4", "group": "SiH₃(O), which leaves", "length_ang": 2.343, "bond_order": 0.98, "charge": 0.46}, {"atoms": "Si2–Si1", "group": "SiH₃", "length_ang": 2.344, "bond_order": 1.0, "charge": 0.4, "angle_from_the_leaving_atom": 108}, {"atoms": "Si2–Si3", "group": "SiH₃", "length_ang": 2.346, "bond_order": 0.99, "charge": 0.4, "angle_from_the_leaving_atom": 110}, {"atoms": "Si2–H13", "group": "H", "length_ang": 1.487, "bond_order": 0.96, "charge": -0.1, "angle_from_the_leaving_atom": 113}], "other_changing_bonds": [{"atoms": "Si4–O5", "length_ang": 2.425, "bond_order": 0.14}]}, {"point": "intermediate 1", "what": "an intermediate with the bond whole", "molecules": "Si₄H₁₁O₂⁻ + 3 H₂O", "free_energy_at_25_C_kJ_per_mol": {"ωB97M-V": 26.9, "PBE0-D3(BJ)": 30.4, "r²SCAN-D4": 25.1, "LC-ωPBE-D3(BJ)": 36.2, "CCSD(T)": 32.4, "ωB97M-V in C-PCM": 21.9}, "energy_without_thermal_terms_by_ωB97M-V_kJ_per_mol": -43.0, "centre": "Si2", "centre's_charge": -0.04, "centre's_neighbours": [{"atoms": "Si2–Si4", "group": "SiH₃(O), which leaves", "length_ang": 2.369, "bond_order": 0.91, "charge": 0.54}, {"atoms": "Si2–Si1", "group": "SiH₃", "length_ang": 2.344, "bond_order": 1.0, "charge": 0.4, "angle_from_the_leaving_atom": 107}, {"atoms": "Si2–Si3", "group": "SiH₃", "length_ang": 2.343, "bond_order": 1.0, "charge": 0.4, "angle_from_the_leaving_atom": 108}, {"atoms": "Si2–H13", "group": "H", "length_ang": 1.492, "bond_order": 0.94, "charge": -0.11, "angle_from_the_leaving_atom": 119}], "imaginary_modes_counted_as_real_per_cm": ["15i"]}, {"point": "saddle 2", "what": "Between the two ends of its descents, Si2–O5 forms, Si2–Si4 breaks, O5–O6 breaks and H25 moves from O9 to O6.", "unstable_mode_per_cm": "259i", "that_mode_mostly_changes": ["O5–O6", "Si2–O5"], "free_energy_at_25_C_kJ_per_mol": {"ωB97M-V": 53.9, "PBE0-D3(BJ)": 49.8, "r²SCAN-D4": 28.7, "LC-ωPBE-D3(BJ)": 78.0, "CCSD(T)": 50.3, "ωB97M-V in C-PCM": 46.9}, "energy_without_thermal_terms_by_ωB97M-V_kJ_per_mol": -12.9, "centre": "Si2", "centre's_charge": -0.09, "centre's_neighbours": [{"atoms": "Si2–Si4", "group": "SiH₃(O), which leaves", "length_ang": 2.509, "bond_order": 0.63, "charge": 0.73}, {"atoms": "Si2–Si1", "group": "SiH₃", "length_ang": 2.35, "bond_order": 0.98, "charge": 0.37, "angle_from_the_leaving_atom": 104}, {"atoms": "Si2–Si3", "group": "SiH₃", "length_ang": 2.343, "bond_order": 1.01, "charge": 0.37, "angle_from_the_leaving_atom": 114}, {"atoms": "Si2–O5", "group": "O(O)(Si)", "length_ang": 2.649, "bond_order": 0.12, "charge": -0.56, "hydrogen_bonds_accepted": 1, "angle_from_the_leaving_atom": 40}, {"atoms": "Si2–H13", "group": "H", "length_ang": 1.499, "bond_order": 0.95, "charge": -0.12, "angle_from_the_leaving_atom": 121}], "other_changing_bonds": [{"atoms": "O5–O6", "length_ang": 1.567, "bond_order": 0.87}]}, {"point": "the products' complex", "molecules": "Si₃H₈O + SiH₃O⁻ + 3 H₂O", "free_energy_at_25_C_kJ_per_mol": {"ωB97M-V": -467.8, "PBE0-D3(BJ)": -446.1, "r²SCAN-D4": -461.6, "LC-ωPBE-D3(BJ)": -454.6, "CCSD(T)": -472.6, "ωB97M-V in C-PCM": -472.2}, "energy_without_thermal_terms_by_ωB97M-V_kJ_per_mol": -538.8, "centre": "Si2", "centre's_charge": 0.7, "centre's_neighbours": [{"atoms": "Si2–Si4", "group": "SiH₃(O), which leaves", "length_ang": 4.575, "bond_order": 0, "charge": 1.0}, {"atoms": "Si2–Si1", "group": "SiH₃", "length_ang": 2.356, "bond_order": 0.95, "charge": 0.33}, {"atoms": "Si2–Si3", "group": "SiH₃", "length_ang": 2.356, "bond_order": 0.96, "charge": 0.34}, {"atoms": "Si2–O6", "group": "OH", "length_ang": 1.656, "bond_order": 0.78, "charge": -0.93, "hydrogen_bonds_accepted": 1}, {"atoms": "Si2–H13", "group": "H", "length_ang": 1.491, "bond_order": 0.91, "charge": -0.15}]}], "barrier": {"at_25_C_kJ_per_mol": {"ωB97M-V": 53.9, "PBE0-D3(BJ)": 49.8, "r²SCAN-D4": 42.6, "LC-ωPBE-D3(BJ)": 78.0, "CCSD(T)": 50.3, "ωB97M-V in C-PCM": 46.9}, "range_over_the_methods_kJ_per_mol": 35.4, "that_range_as_percent_of_ωB97M-V's_barrier": 66, "by_ωB97M-V_it_runs": "from the separate reactants to saddle 2", "its_parts_by_ωB97M-V_kJ_per_mol": {"energy_in_a_vacuum": -91.5, "the_continuum": 78.6, "zero_point_energy": 9.3, "thermal_enthalpy": -2.8, "minus_T_times_entropy": 60.3}, "the_same_rise_by_the_structures'_B3LYP-D4_kJ_per_mol": 69.9}, "rates": [{"celsius": 25, "barrier_by_ωB97M-V_kJ_per_mol": 53.9, "log10_of_the_rate_per_second_with_1_mol_per_L_of_etchant": {"ωB97M-V": 3.3, "PBE0-D3(BJ)": 4.1, "r²SCAN-D4": 5.3, "LC-ωPBE-D3(BJ)": -0.9, "CCSD(T)": 4.0, "ωB97M-V in C-PCM": 4.6}, "log10_of_the_dilute_rate_constant_from_the_separate_reactants_by_ωB97M-V_L_per_mol_s": 3.3}, {"celsius": 80, "barrier_by_ωB97M-V_kJ_per_mol": 64.7, "log10_of_the_rate_per_second_with_1_mol_per_L_of_etchant": {"ωB97M-V": 3.3, "PBE0-D3(BJ)": 3.9, "r²SCAN-D4": 4.9, "LC-ωPBE-D3(BJ)": -0.3, "CCSD(T)": 3.8, "ωB97M-V in C-PCM": 4.3}}], "other_minima": [{"point": "intermediate 2", "what": "an adduct", "molecules": "Si₄H₁₁O₂⁻ + 3 H₂O", "free_energy_at_25_C_kJ_per_mol": {"ωB97M-V": 35.1, "PBE0-D3(BJ)": 42.4, "r²SCAN-D4": 34.8, "LC-ωPBE-D3(BJ)": 47.5, "CCSD(T)": 43.7, "ωB97M-V in C-PCM": 30.0}, "energy_without_thermal_terms_by_ωB97M-V_kJ_per_mol": -35.9, "centre": "Si2", "centre's_charge": 0.23, "centre's_neighbours": [{"atoms": "Si2–Si4", "group": "SiH₃, which leaves", "length_ang": 2.342, "bond_order": 0.96, "charge": 0.37}, {"atoms": "Si2–Si1", "group": "SiH₃", "length_ang": 2.341, "bond_order": 0.97, "charge": 0.37, "angle_from_the_leaving_atom": 119}, {"atoms": "Si2–Si3", "group": "SiH₃", "length_ang": 2.352, "bond_order": 0.94, "charge": 0.36, "angle_from_the_leaving_atom": 121}, {"atoms": "Si2–O6", "group": "O(O)", "length_ang": 1.947, "bond_order": 0.32, "charge": -0.54, "hydrogen_bonds_accepted": 2, "angle_from_the_leaving_atom": 95}, {"atoms": "Si2–H13", "group": "H", "length_ang": 1.589, "bond_order": 0.71, "charge": -0.28, "angle_from_the_leaving_atom": 87}]}], "net_reaction": {"about": "That bond's reaction with the neutral reagent, between separate molecules in the continuum with no explicit water, each at 1 mol/L but for water, which is pure. The path's own products may differ from these, as by taking up water. Against eight measured equilibria, ωB97M-V's net reactions are 28 kJ/mol (109%) too favourable for the four in which HF replaces a borate's OH, and 6 (47%) off on average for the rest.", "smiles": "OO + [SiH3][SiH]([SiH3])[SiH3] >> O + [SiH3]O[SiH]([SiH3])[SiH3]", "free_energy_at_25_C_kJ_per_mol": {"ωB97M-V": -477.9, "PBE0-D3(BJ)": -451.6, "r²SCAN-D4": -464.6, "LC-ωPBE-D3(BJ)": -467.2, "CCSD(T)": -485.8, "ωB97M-V in C-PCM": -480.0}, "energy_without_thermal_terms_by_ωB97M-V_kJ_per_mol": -492.1}, "other_saddles_or_held_points": {"about": "These are the structures' own B3LYP-D4 energies, with no thermal terms, above the reactants' complex. None is on the paths above.", "list": [{"between": ["the reactants' complex", "intermediate 2"], "is_a_saddle": true, "energy_kJ_per_mol": 11.9, "changing_bonds_ang": ["Si–O 2.21"]}, {"between": ["the reactants' complex", "an intermediate with the bond whole"], "is_a_saddle": true, "energy_kJ_per_mol": 31.7, "changing_bonds_ang": ["Si–O 2.39", "O–H 1.11", "O–H 1.34"]}, {"between": ["the products' complex", "intermediate 2"], "is_a_saddle": true, "energy_kJ_per_mol": 31.8, "changing_bonds_ang": ["Si–Si 2.47", "Si–O 2.53", "O–O 1.59"]}, {"between": ["an intermediate with the bond whole", "an intermediate with the bond broken and nothing in its place"], "is_a_saddle": false, "energy_kJ_per_mol": 33.9, "changing_bonds_ang": ["Si–Si 3.82"]}, {"between": ["the products' complex", "an intermediate with the bond broken and nothing in its place"], "is_a_saddle": true, "energy_kJ_per_mol": 39.4, "changing_bonds_ang": ["Si–O 2.71", "O–O 1.60", "O–H 2.04"]}]}, "starts_in_the_search": 8345, "series": ["Si–SiH₃, with H or SiH₃ on the centre, in which what changes is the number of SiH₃ groups on the centre", "SiH–SiH₃, with SiH₃ or GeH₃ on the centre, in which what changes is the number of GeH₃ groups on the centre", "MH with three M′H₃ groups, one of which leaves, in which what changes is the elements M and M′", "SiH–SiH₃, with SiH₃ or OSiH₃ on the centre, in which what changes is the number of OSiH₃ groups on the centre", "SiH(SiH₃)₂–SiH₃ with each etchant"], "structures_ang": {"the separate cluster": ["Si -0.854 -2.035 -0.219", "Si -0.554 0.232 0.304", "Si -0.176 1.452 -1.663", "Si 1.281 0.477 1.745", "H 0.366 -2.557 -0.890", "H -1.093 -2.835 1.012", "H -2.010 -2.222 -1.136", "H -1.780 0.748 0.977", "H 1.048 0.942 -2.337", "H 0.017 2.896 -1.365", "H -1.322 1.314 -2.602", "H 1.491 1.907 2.096", "H 1.077 -0.292 3.001", "H 2.510 -0.028 1.078"], "the reactants' complex": ["Si -2.696 0.065 0.405", "Si -1.108 1.781 0.409", "Si -0.340 2.236 -1.753", "Si 0.669 1.276 1.858", "O -0.469 -1.336 -2.023", "O -0.077 -0.737 -0.747", "O 0.040 -2.819 0.788", "O 2.495 -0.520 -1.031", "O 2.813 -2.456 0.962", "H -4.020 0.575 0.874", "H -2.932 -0.474 -0.962", "H -2.329 -1.049 1.315", "H -1.743 3.025 0.951", "H 1.114 1.969 -1.892", "H -0.547 3.676 -2.087", "H -1.074 1.448 -2.776", "H 0.819 -0.185 2.066", "H 1.958 1.804 1.335", "H 0.437 1.900 3.190", "H -1.387 -1.033 -2.125", "H -0.480 -2.623 1.581", "H -0.048 -1.985 0.205", "H 1.481 -0.552 -0.942", "H 2.733 0.410 -0.906", "H 1.852 -2.664 1.012", "H 2.840 -1.734 0.293"], "saddle 1": ["Si 1.623 0.586 -2.316", "Si 0.613 1.151 -0.278", "Si 1.030 3.425 0.119", "Si 1.587 -0.149 1.411", "O -0.213 -1.575 0.632", "O 0.050 -2.939 1.080", "O -3.707 -0.712 -0.389", "O -2.272 -0.782 2.030", "O -1.466 -1.852 -1.652", "H 1.540 -0.875 -2.580", "H 0.999 1.300 -3.464", "H 3.063 0.961 -2.276", "H -0.857 0.954 -0.393", "H 2.496 3.680 0.134", "H 0.480 3.857 1.433", "H 0.428 4.293 -0.931", "H 0.831 -0.291 2.680", "H 2.292 -1.393 0.995", "H 2.755 0.716 1.838", "H 1.021 -2.995 1.018", "H -3.301 -0.667 0.506", "H -2.993 -1.121 -0.929", "H -2.042 0.086 2.393", "H -1.445 -1.084 1.528", "H -0.941 -1.773 -0.789", "H -1.570 -2.803 -1.799"], "intermediate 1": ["Si 1.441 0.736 -2.480", "Si 0.495 1.071 -0.362", "Si 1.008 3.259 0.301", "Si 1.566 -0.433 1.121", "O -0.145 -1.396 1.091", "O -0.111 -2.607 1.905", "O -3.601 -1.129 -0.526", "O -2.455 -0.279 1.918", "O -1.157 -2.365 -1.223", "H 1.083 1.803 -3.456", "H 2.926 0.690 -2.388", "H 0.983 -0.564 -3.051", "H -0.984 0.982 -0.537", "H 2.476 3.493 0.248", "H 0.559 3.529 1.695", "H 0.361 4.272 -0.581", "H 1.429 -0.295 2.603", "H 2.196 -1.705 0.639", "H 2.873 0.404 1.016", "H 0.458 -3.201 1.382", "H -2.799 -1.572 -0.879", "H -3.297 -0.777 0.340", "H -2.335 0.682 1.954", "H -1.566 -0.637 1.651", "H -0.720 -1.988 -0.412", "H -0.683 -1.972 -1.971"], "saddle 2": ["Si -1.458 2.343 -2.821", "Si -1.013 1.103 -0.875", "Si -1.063 -1.134 -1.570", "Si 1.261 1.878 -0.148", "O 0.774 0.668 1.032", "O 1.812 0.310 2.150", "O -1.340 -0.423 2.602", "O -0.504 -3.099 2.288", "O 2.000 -2.329 1.448", "H -1.397 3.813 -2.575", "H -2.797 2.064 -3.417", "H -0.450 2.045 -3.879", "H -2.211 1.306 0.003", "H 0.190 -1.456 -2.311", "H -2.193 -1.481 -2.483", "H -1.139 -2.079 -0.421", "H 0.868 3.326 -0.069", "H 1.780 1.633 -1.542", "H 2.633 1.988 0.543", "H 2.563 0.872 1.861", "H -0.680 0.029 2.039", "H -1.098 -1.373 2.526", "H 0.400 -2.878 1.950", "H -0.987 -3.410 1.507", "H 2.002 -1.368 1.683", "H 2.047 -2.348 0.480"], "the products' complex": ["Si 2.140 2.409 -0.723", "Si 1.898 0.560 0.716", "Si 0.516 1.147 2.532", "Si -1.901 -1.939 1.231", "O -1.166 -1.142 0.032", "O 1.323 -0.768 -0.089", "O -1.955 1.295 -0.725", "O -1.509 -1.715 -2.537", "O 1.161 -0.881 -2.891", "H 2.717 3.561 0.023", "H 3.047 2.098 -1.863", "H 0.828 2.831 -1.281", "H 3.248 0.225 1.253", "H 1.232 2.113 3.409", "H -0.743 1.793 2.074", "H 0.152 -0.045 3.346", "H -2.846 -2.979 0.720", "H -2.702 -1.034 2.111", "H -0.929 -2.644 2.120", "H 0.300 -0.944 -0.024", "H -1.699 1.902 -0.016", "H -1.664 0.396 -0.404", "H -1.604 -2.674 -2.631", "H -1.425 -1.556 -1.551", "H 0.227 -1.188 -2.902", "H 1.354 -0.823 -1.931"], "intermediate 2": ["Si -1.785 -1.891 -1.546", "Si -0.306 -0.095 -1.279", "Si 1.998 -0.449 -1.591", "Si -1.160 2.068 -1.003", "O -1.256 -0.361 1.387", "O -0.015 -0.409 0.620", "O 1.663 1.372 1.770", "O 0.909 -2.873 1.255", "O -0.695 1.732 3.130", "H -1.229 -2.846 -2.551", "H -2.117 -2.699 -0.337", "H -3.083 -1.415 -2.112", "H -0.401 0.147 -2.847", "H 2.185 -1.547 -2.585", "H 2.604 0.772 -2.199", "H 2.841 -0.798 -0.412", "H -1.312 2.600 0.381", "H -2.501 2.176 -1.650", "H -0.280 3.034 -1.727", "H -1.109 0.407 1.994", "H 2.363 0.897 2.241", "H 1.121 0.667 1.326", "H 0.592 -1.964 1.013", "H 1.870 -2.830 1.150", "H 0.223 1.764 2.770", "H -1.117 2.540 2.799"]}, "run_times": ["search by a learned potential (OrbMol-v2) plus a model of solvation (26 atoms): 912 s on 32 vCPUs (AMD EPYC).", "convergence of saddles, with the descents to their ends, by B3LYP-D4 in C-PCM water, in PySCF, 7 runs (26 atoms): 293 to 784 s each on 8 vCPUs (AMD EPYC, Intel Xeon).", "relaxation of the lowest candidates by B3LYP-D4 in C-PCM water, in PySCF, 4 runs (26 atoms): 330 to 545 s each on 8 vCPUs (AMD EPYC, Intel Xeon).", "vibrations by B3LYP-D4 in C-PCM water, in PySCF, 8 runs (14 to 26 atoms): 98 to 901 s each on 16 vCPUs (AMD EPYC, Intel Xeon).", "search by a learned potential (OrbMol-v2) plus a model of solvation, 3 runs (12 to 15 atoms): 27 to 329 s each on 16 vCPUs (AMD EPYC).", "relaxation of the lowest candidates by B3LYP-D4 in C-PCM water, in PySCF, 5 runs (3 to 15 atoms): 17 to 197 s each on 4 vCPUs (AMD EPYC).", "vibrations by B3LYP-D4 in C-PCM water, in PySCF, 3 runs (3 to 12 atoms): 7 to 170 s each on 4 vCPUs (AMD EPYC).", "search by a learned potential (OrbMol-v2) plus a model of solvation, 2 runs (3 to 4 atoms): 10 to 60 s each on 4 vCPUs (AMD EPYC).", "def2-TZVPD single points in PySCF, in four functionals in SMD water, and in ωB97M-V also in C-PCM and a vacuum, 11 runs (3 to 26 atoms): 18 to 938 s each on 4 vCPUs (AMD EPYC, Intel Xeon)."]}